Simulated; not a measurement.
{"formula": "Zr2NbSn", "space_group": "P4/mmm", "property": "orbital make-up of the electronic states", "method": {"name": "r²SCAN, with Löwdin's projections of the states", "program": "our DFT code", "known_error": "In our tests on 61 crystals, our DFT code and VASP agreed within 0.05 eV on a centre and 1 point on a share nine times in ten, but another choice of orbitals often changes a share by 10 to 60% of itself, and typically moves a centre by 0.1 eV, or by 0.3 for an early metal's d and 0.7 for a metal's p."}, "notes": ["Our DFT code projects the states on free atoms' orbitals, made orthogonal by Löwdin's method, and our own script averages over energy, so counts and shares are approximate.", "A shell's centre is the mean energy of the middle 80% of its filled states, over all its element's atoms, and its marks are the means around their 10% and 90% points. Its count includes its share of the bonds, so a formally empty shell has one too.", "Energies are from the Fermi level, and states are counted down to −17 eV. A shell may have gaps between its marks, so its centre is a mean and needn't be a level. Weight in a distant band can pull a mark far out, and the centre too.", "Densities of states are of both spins, and are converged to about 5%, except beside narrow peaks and in dips. Those at the Fermi level are averaged over about 0.1 eV, so beside a steep edge they take in its tail.", "The rest of the states lies in shells that aren't named, such as most elements' outer s, or in no orbital, as between the atoms. Most metals' empty p shells aren't projected on, so their neighbours' counts and shares take in part of that weight.", "These states are calculated without spin–orbit coupling, which would split Sn 5p."], "structure": {"cell": {"a": 3.639, "c": 6.404}, "sites": [["Zr", "2g", 0, 0, 0.2414], ["Nb", "1c", 0.5, 0.5, 0], ["Sn", "1d", 0.5, 0.5, 0.5]], "relaxed_in": "r²SCAN", "starting_structure": "a calculated one from the Alexandria database"}, "values": {"filled_shells": {"Zr 4d": {"electrons_per_atom": 3.1, "centre_eV": -1.51, "lower_mark_eV": -4.0, "upper_mark_eV": -0.3}, "Nb 4d": {"electrons_per_atom": 4.3, "centre_eV": -1.17, "lower_mark_eV": -2.7, "upper_mark_eV": -0.3}, "Sn 5s": {"electrons_per_atom": 1.3, "centre_eV": -7.93, "lower_mark_eV": -9.1, "upper_mark_eV": -5.1}, "Sn 5p": {"electrons_per_atom": 2.9, "centre_eV": -2.7, "lower_mark_eV": -4.7, "upper_mark_eV": -0.6}}, "states_at_the_fermi_level_per_eV_per_atom": 0.65, "mean_states_per_eV_per_atom_in_ranges_from_the_fermi_level": {"−1.5 to 0 eV": 1.28, "−0.3 to 0 eV": 0.93, "0 to 0.3 eV": 0.52, "0 to 1.5 eV": 0.56}, "shares_at_the_fermi_level_percent": {"Zr 4d": 48, "Nb 4d": 34, "Sn 5p": 11, "Sn 5s": 1, "the rest": 7}, "states_at_the_fermi_level_per_eV_per_atom_of_its_element": {"Zr 4d": 0.62, "Nb 4d": 0.88, "Sn 5s": 0.017, "Sn 5p": 0.29}}, "ground_state": {"method": "r²SCAN", "program": "our DFT code", "energy_above_hull_meV_per_atom": 90, "magnetic_order": "none"}, "notes_on_the_results": {"notes": ["Within 1.5 eV of the Fermi level the density of states, per eV and atom and averaged over about 0.1 eV, is highest (1.66) at −0.85 eV. It stays above half of that from −1.68 to −0.12 eV, which reaches beyond those 1.5 eV. Within 1.5 eV of the Fermi level it is lowest (0.48) at +1.35 eV."]}, "run_times": {"this_property": ["Our DFT code, r²SCAN single point with density of states (4 atoms, 600 k-points, 3,240-point k-mesh for the density of states): 31 s on 4 vCPUs (Intel Xeon)."]}}